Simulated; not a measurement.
{"formula": "TiPd4Pt", "space_group": "C2/m", "property": "Bader charges", "method": {"name": "r²SCAN, with Bader's analysis of the density", "program": "our DFT code", "known_error": "In our tests on over 100 crystals, our DFT code's and VASP's mean charges of an element differed by 0.01 e in the median, and by about 0.3 e at most, in perchlorates, where our DFT code's match a calculation with all the electrons."}, "notes": ["Sites are numbered by element in the order of the structure's list, and are given only where an element's atoms differ by 0.05 e or more.", "A Bader charge is not an oxidation state: in a salt it's usually smaller, and in an alloy it also counts how the atoms share the space.", "Our own script averages the atoms' charges, and gives any maximum of the density on a bond between two like atoms of a non-metal or metalloid to those atoms.", "Electrons between the atoms, as in an electride, count as an atom's unless the density has a maximum there.", "The values leave out spin–orbit coupling."], "caution": "The crystal's structure or ground state is in some doubt; see the notes after the results.", "structure": {"cell": {"a": 4.793, "b": 8.329, "c": 4.752, "beta": 109.53}, "sites": [["Ti", "2a", 0, 0, 0], ["Pd", "4g", 0, 0.3347, 0], ["Pd", "4h", 0, 0.1648, 0.5], ["Pt", "2d", 0, 0.5, 0.5]], "relaxed_in": "r²SCAN", "starting_structure": "a calculated one from the Alexandria database"}, "values": {"mean_charges_e": {"Ti": 1.61, "Pd": -0.27, "Pt": -0.51}, "charges_of_unlike_sites_e": {"Pd1": -0.34, "Pd2": -0.21}, "mean_basin_volumes_Å3": {"Ti": 9.5, "Pd": 15.6, "Pt": 17.6}}, "ground_state": {"method": "r²SCAN", "program": "our DFT code", "energy_above_hull_meV_per_atom": 66, "magnetic_order": "none"}, "notes_on_the_results": {"notes": ["The remaining notes are on the crystal's structure and ground state.", "Another structure of this formula, one built by analogy with a form of ScPd₄Pt, in space group Cmmm, lies 64 meV per atom below the crystal."]}, "run_times": {"this_property": ["Our DFT code, r²SCAN single point with Bader charges (6 atoms, 972 k-points): 46 s on 4 vCPUs (Intel Xeon)."]}}